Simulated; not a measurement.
{"formula": "Ni3Pt", "space_group": "Pnma", "property": "orbital make-up of the electronic states", "method": {"name": "r²SCAN, with Löwdin's projections of the states", "program": "our DFT code", "known_error": "In our tests on 61 crystals, our DFT code and VASP agreed within 0.05 eV on a centre and 1 point on a share nine times in ten, but another choice of orbitals often changes a share by 10 to 60% of itself, and typically moves a centre by 0.1 eV, or by 0.3 for an early metal's d and 0.7 for a metal's p."}, "notes": ["Our DFT code projects the states on free atoms' orbitals, made orthogonal by Löwdin's method, and our own script averages over energy, so counts and shares are approximate.", "A shell's centre is the mean energy of the middle 80% of its filled states, over all its element's atoms, and its marks are the means around their 10% and 90% points. Its count includes its share of the bonds, so a formally empty shell has one too.", "Energies are from the Fermi level, and states are counted down to −12 eV. A shell may have gaps between its marks, so its centre is a mean and needn't be a level. Weight in a distant band can pull a mark far out, and the centre too.", "Densities of states are of both spins, and are converged to about 5%, except beside narrow peaks and in dips. Those at the Fermi level are averaged over about 0.1 eV, so beside a steep edge they take in its tail.", "The rest of the states lies in shells that aren't named, such as most elements' outer s, or in no orbital, as between the atoms. Most metals' empty p shells aren't projected on, so their neighbours' counts and shares take in part of that weight.", "These states are calculated without spin–orbit coupling, which would split Pt 5d.", "The remaining notes are on the crystal's structure and ground state.", "r²SCAN can give a metal moments that are too large, or that the real one lacks, and can choose the wrong order."], "structure": {"cell": {"a": 4.487, "b": 8.361, "c": 5.13}, "sites": [["Ni", "4c", 0.0815, 0.25, 0.1245], ["Ni", "8d", 0.2417, 0.5015, 0.871], ["Pt", "4c", 0.0783, 0.25, 0.6118]], "relaxed_in": "r²SCAN", "starting_structure": "a calculated one from the Alexandria database"}, "values": {"filled_shells": {"Ni 3d": {"electrons_per_atom": 8.8, "centre_eV": -2.21, "lower_mark_eV": -4.3, "upper_mark_eV": -0.7}, "Pt 5d": {"electrons_per_atom": 9.0, "centre_eV": -4.08, "lower_mark_eV": -6.1, "upper_mark_eV": -1.1}}, "states_at_the_fermi_level_per_eV_per_atom": 0.73, "mean_states_per_eV_per_atom_in_ranges_from_the_fermi_level": {"−1.5 to 0 eV": 1.71, "−0.3 to 0 eV": 0.82, "0 to 0.3 eV": 0.79, "0 to 1.5 eV": 0.67}, "shares_at_the_fermi_level_percent": {"Ni 3d": 74, "Pt 5d": 14, "the rest": 12}, "states_at_the_fermi_level_per_eV_per_atom_of_its_element": {"Ni 3d": 0.72, "Pt 5d": 0.41}}, "ground_state": {"method": "r²SCAN", "program": "our DFT code", "energy_above_hull_meV_per_atom": 32, "magnetic_order": "ferromagnetic"}, "notes_on_the_results": {"notes": ["Within 1.5 eV of the Fermi level the density of states, per eV and atom and averaged over about 0.1 eV, is highest (2.70) at −1.40 eV. Within 1.5 eV of the Fermi level it is lowest (0.31) at the upper end of that range.", "The remaining notes are on the crystal's structure and ground state.", "The crystal lies 32 meV per atom above another structure of this formula, one from the Materials Project in space group Pm-3m."]}, "run_times": {"this_property": ["Our DFT code, r²SCAN single point with density of states (16 atoms, 280 k-points, 1,560-point k-mesh for the density of states, spin-polarised): 2.5 min on 16 vCPUs (AMD EPYC)."]}}